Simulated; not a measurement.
{"what": "The passage of one Re atom through monolayer 1H-MoTe₂ with two Te vacancies, one in each face and as close as they can be.", "series": ["Metals through monolayer 1H-MoTe₂ with two Te vacancies, one in each face and as close as they can be (the metal changes)", "Re through openings in monolayer 1H-MoTe₂ (the opening changes)", "Re through sheets with two chalcogen vacancies, one in each face and as close as they can be (the sheet changes)"], "method": "Plane-wave PAW DFT in our DFT code, with a smooth cutoff about 450 eV, Gaussian smearing of 0.01 eV, a dipole correction and a search for lower electronic states at each minimum and top. Structures, and every value that names no other method, are from r²SCAN+rVV10 on Γ alone, at its own lattice constant. The values of HSE06+rVV10, rev-vdW-DF2, RPBE are single points at those structures, and not their own minima or saddles. HSE06's rVV10 has our DFT code's own fitted damping. RPBE has no dispersion. Each value under energies includes the change that r²SCAN+rVV10 gave on a Γ-centred 3×3 k-mesh. The periodic cell is neutral, with one guest, and the sheet free-standing, with no substrate, metal film or field. Energies are static, with no zero-point or thermal terms, and with collinear spin and no spin–orbit coupling.", "search": "The learned potential PET-MAD-S 1.6 proposed the structures: it dropped the atom on up to ten spots of each face (or of one, where they're alike) and put it at 16 random places in the sheet, all within 2.6 Å of the defect's middle, and relaxed 14 ways through, of which 2 had their minima relaxed in DFT. The minima and tops given here were then relaxed in r²SCAN+rVV10, with every atom free and the cell fixed, the tops by a climbing elastic band. The atom was also dropped into the widest channel, and straight over the potential's best landing, in r²SCAN+rVV10 itself. The path is the lowest over all those hops, which may be joined through copies by symmetry. Hops that looked far lower than the highest weren't climbed. No path was tried on which the atom stays behind in place of one of the sheet's, so a lower route may exist. The landings and the path were chosen on the coarser k-mesh. In choosing the deepest minimum, one more within 0.15 eV of the lowest was also compared on the finer one.", "lab_check": "The barriers are unchecked, as we found no measured one for a metal's passage through a known opening. Against related measurements, mostly on supported sheets or bulk crystals, r²SCAN+rVV10 missed two of our marks. Taking a top under the free atom's energy plus 0.3 eV as passable, it gave 4 of 5 reported outcomes (3 of them inferred with DFT's help), but not the only one that was blocked, Au at bilayer silica. For K on graphene it gave a binding 46% (0.46 eV) stronger, and a height just over 7% lower, than those on graphite, against marks of 25% and 7%. It met our marks on 6 bond lengths in graphene's holes (1.2% off on average; 4 are EXAFS fits of N-doped carbon powders) and on adatoms' sites and magnetism (5 of 6 right, but not Co's site).", "known_errors": "The search can miss a lower path or minimum. A second one, with other random starts and twice the effort, moved 5 of 58 random cases' barriers by over 0.1 eV: one down by 0.4 eV (53%), and four up by 8 to 14%. Another learned potential led DFT to a barrier over 0.1 eV lower in 2 of 27 (by 4 to 5%), and to such a deeper minimum in 1 of 28 (by 7% of its binding). Cells about twice as large moved 10 barriers by 0.05 eV on average (1.5% of their mean, but 45% of the smallest), and their binding energies by up to 7%, though the cases that depend most on the k-mesh weren't among them. In 4 cases VASP, on the same structures, differed by up to 0.02 eV in the barrier (at most 8%) and up to 0.13 eV in the binding energy (29% of that one).", "definitions": "A minimum counts if the guest has pulled none of the sheet's atoms from its place and lies within 3.4 Å of the defect's axis, or else only where no other was found. A landing is the lowest such one that an atom dropped from that side relaxed into, which can lie within the sheet, or at which the proposed paths stopped at over 2.3 Å from the middle on that side, if the way from there has the same top. A barrier is the path's top over that landing, so it leaves out the energy to get away again afterwards. The binding energy is the free atom's and the empty sheet's, less that of the deepest minimum that counts, which needn't lie on the path. A height is over the sheet's middle plane, as that lies about the atom. The solid metal is hcp Re.", "doubts": ["Some of these results are doubtful; see the notes after them."], "empty_sheet": {"cell": "Mo21Te40", "unstrained_lattice_constant_A": 3.54, "faces_are_alike": true, "widest_straight_channel_radius_to_the_nuclei_A": 1.87, "cell_moment_muB": {"r²SCAN+rVV10": 0.0, "HSE06+rVV10": 0.0, "rev-vdW-DF2": 0.0, "RPBE": 0.0}, "highest_filled_and_lowest_empty_level_from_the_upper_vacuum_eV": {"r²SCAN+rVV10": [-5.1, -4.03], "HSE06+rVV10": [-5.35, -3.89]}, "about": "This is the lowest form that was found from starts near the plain cut. One whose atoms have hopped to other sites could be lower.", "largest_move_as_the_opening_relaxed_A": 0.45}, "free_atom_moment_muB": {"r²SCAN+rVV10": 5.0, "HSE06+rVV10": 5.0, "rev-vdW-DF2": 5.0, "RPBE": 5.0}, "outcome": "In r²SCAN+rVV10 the opening holds the atom 4.3 eV more tightly than the perfect sheet does, so getting away costs more than passing.", "energies": {"barrier_from_above_eV": {"r²SCAN+rVV10": 0.46, "HSE06+rVV10": 0.53, "rev-vdW-DF2": 0.4, "RPBE": 0.42}, "binding_energy_eV": {"r²SCAN+rVV10": 5.74, "HSE06+rVV10": 5.69, "rev-vdW-DF2": 5.87, "RPBE": 4.75}, "top_over_the_free_atom_eV": {"r²SCAN+rVV10": -5.28, "HSE06+rVV10": -5.17, "rev-vdW-DF2": -5.47, "RPBE": -4.32}, "deepest_minimum_over_the_solid_metal_eV": {"r²SCAN+rVV10": 2.22}, "top_over_the_solid_metal_eV": {"r²SCAN+rVV10": 2.68}, "deepest_minimum_over_an_adatom_on_the_perfect_sheet_eV": {"r²SCAN+rVV10": -4.26, "HSE06+rVV10": -4.43, "rev-vdW-DF2": -4.34, "RPBE": -4.01}, "top_over_an_adatom_on_the_perfect_sheet_eV": {"r²SCAN+rVV10": -3.8, "HSE06+rVV10": -3.91, "rev-vdW-DF2": -3.94, "RPBE": -3.58}}, "agreement": {"barrier_from_above": "The 4 functionals span 0.13 eV (28% of r²SCAN+rVV10's value), and agree on the sign.", "binding_energy": "The 4 functionals span 1.12 eV (20% of r²SCAN+rVV10's value), and agree on the sign.", "top_over_the_free_atom": "The 4 functionals span 1.15 eV (22% of r²SCAN+rVV10's value), and agree on the sign."}, "rates": {"about": "log₁₀ of the passages a second of an atom at the upper landing, by Arrhenius's law with an assumed, and not calculated, attempt frequency of 10¹³ per second. It leaves out getting away on the far side, and the atom's leaving by easier ways.", "at_100_C": {"r²SCAN+rVV10": 6.8, "HSE06+rVV10": 5.8, "rev-vdW-DF2": 7.6, "RPBE": 7.3, "spread_in_decades": 1.8}, "at_400_C": {"r²SCAN+rVV10": 9.6, "HSE06+rVV10": 9.0, "rev-vdW-DF2": 10.0, "RPBE": 9.9, "spread_in_decades": 1.0}}, "landing_from_above": {"height_A": 1.25, "nearest_neighbours_A": {"Mo": [2.37, 2.37, 2.45], "Te": [3.03, 3.03]}, "guest_hirshfeld_moment_muB": 0.19, "guest_bader_charge_e": -0.27, "sheet_bonds_opened": ["Mo–Mo from 2.76 to 3.89 Å"], "largest_move_of_a_sheet_atom_A": 0.57, "cell_moment_muB": {"r²SCAN+rVV10": 1.0, "HSE06+rVV10": 1.0, "rev-vdW-DF2": 1.0, "RPBE": 1.0}, "highest_filled_and_lowest_empty_level_from_the_upper_vacuum_eV": {"r²SCAN+rVV10": [-4.76, -4.2], "HSE06+rVV10": [-5.12, -4.12]}}, "top_of_the_path": {"height_A": -0.19, "nearest_neighbours_A": {"Mo": [2.35, 2.37, 2.38]}, "guest_hirshfeld_moment_muB": 0.97, "guest_bader_charge_e": -0.21, "sheet_bonds_opened": ["Mo–Mo from 2.76 to 4.17 Å", "Mo–Mo from 2.76 to 4.15 Å", "Mo–Mo from 2.76 to 3.91 Å"], "largest_move_of_a_sheet_atom_A": 0.9, "cell_moment_muB": {"r²SCAN+rVV10": 1.0, "HSE06+rVV10": 1.0, "rev-vdW-DF2": 1.0, "RPBE": 1.0}, "highest_filled_and_lowest_empty_level_from_the_upper_vacuum_eV": {"r²SCAN+rVV10": [-4.88, -4.67], "HSE06+rVV10": [-5.12, -4.64]}, "energy_of_bending_the_sheet_alone_eV": 2.4}, "path": {"about": "From above to below, in r²SCAN+rVV10, without the finer mesh. Energies count from the landing from above, and the images' include the smearing's entropy.", "steps": [{"minimum_eV": 0.0, "height_A": 1.25, "nearest_neighbours_A": {"Mo": [2.37, 2.37, 2.45], "Te": [3.03, 3.03]}}, {"hop": "climbed", "top_eV": 0.11, "images_height_A": [1.25, 1.29, 1.3, 1.27, 1.22], "images_eV": [0.0, 0.08, 0.11, 0.1, 0.09], "images_cell_moment_muB": [1.0, 1.0, 1.0, 1.0, 1.0]}, {"minimum_eV": 0.09, "height_A": 1.22, "nearest_neighbours_A": {"Mo": [2.38, 2.39, 2.4]}}, {"hop": "climbed", "top_eV": 0.37, "images_height_A": [1.22, 0.95, -0.19, -0.89, -1.22], "images_eV": [0.09, 0.1, 0.37, 0.11, 0.09], "images_cell_moment_muB": [1.0, 1.0, 1.0, 1.0, 1.0]}, {"minimum_eV": 0.09, "height_A": -1.22, "nearest_neighbours_A": {"Mo": [2.38, 2.39, 2.4]}}, {"hop": "a copy of another by symmetry", "top_eV": 0.11, "images_height_A": [-1.22, -1.27, -1.3, -1.29, -1.25], "images_eV": [0.09, 0.1, 0.11, 0.08, 0.0], "images_cell_moment_muB": [1.0, 1.0, 1.0, 1.0, 1.0]}, {"minimum_eV": 0.0, "height_A": -1.25, "nearest_neighbours_A": {"Mo": [2.37, 2.37, 2.45], "Te": [3.03, 3.03]}}], "crosses_this_far_from_the_axis_A": 0.2, "higher_paths_tops_eV": [0.54]}, "structures": {"about": "Cartesian positions in Å, from r²SCAN+rVV10, of the guest and of 24 of the sheet's atoms about its way.", "cell": [[15.928, 3.065, 0.0], [-10.619, 12.261, 0.0], [0.0, 0.0, 18.0]], "empty": ["Mo -1.38 0.81 0.00", "Mo -3.51 4.02 0.00", "Te -1.70 2.90 1.77", "Te -1.70 2.90 -1.77", "Mo 3.48 -2.01 0.00", "Mo 1.39 0.79 0.00", "Te 3.36 0.02 1.77", "Te 3.36 0.02 -1.77", "Mo 0.00 4.02 0.00", "Te 1.70 2.88 1.77", "Te 1.70 2.88 -1.77", "Mo 5.24 1.03 0.00", "Mo 3.51 4.01 0.00", "Mo -1.73 -5.05 0.00", "Mo -3.48 -2.01 0.00", "Te -1.66 -2.92 1.77", "Te -1.66 -2.92 -1.77", "Mo -5.23 1.04 0.00", "Te -3.35 0.03 1.77", "Te -3.35 0.03 -1.77", "Mo 1.72 -5.05 0.00", "Mo -0.01 -1.60 0.00", "Te 1.65 -2.91 1.77", "Te 1.65 -2.91 -1.77"], "landing_from_above": ["Re 0.00 0.44 1.26", "Mo -1.94 0.76 -0.05", "Mo -3.54 4.03 -0.01", "Te -1.73 2.89 1.74", "Te -1.72 2.92 -1.74", "Mo 3.60 -1.98 0.02", "Mo 1.95 0.76 -0.05", "Te 3.62 -0.01 1.85", "Te 3.66 -0.09 -1.95", "Mo 0.00 4.18 0.02", "Te 1.73 2.89 1.74", "Te 1.72 2.92 -1.74", "Mo 5.33 0.99 -0.05", "Mo 3.53 4.04 -0.02", "Mo -1.77 -4.99 0.02", "Mo -3.60 -1.97 0.01", "Te -1.77 -2.92 1.84", "Te -1.70 -2.86 -1.71", "Mo -5.34 1.00 -0.05", "Te -3.64 0.00 1.84", "Te -3.67 -0.07 -1.95", "Mo 1.78 -5.01 0.02", "Mo 0.01 -1.75 0.18", "Te 1.77 -2.95 1.84", "Te 1.71 -2.87 -1.71"], "top_of_the_path": ["Re -0.13 0.08 -0.20", "Mo -2.16 1.25 -0.05", "Mo -3.41 4.20 -0.01", "Te -1.77 3.07 1.89", "Te -1.78 3.11 -1.93", "Mo 3.45 -1.99 0.01", "Mo 2.00 1.10 0.01", "Te 3.54 -0.04 1.90", "Te 3.55 -0.03 -1.87", "Mo -0.03 3.89 -0.01", "Te 1.72 3.01 1.87", "Te 1.74 3.00 -1.87", "Mo 5.34 0.90 0.01", "Mo 3.41 4.12 0.01", "Mo -1.85 -5.00 -0.01", "Mo -3.37 -1.93 -0.01", "Te -1.74 -2.99 1.87", "Te -1.73 -3.00 -1.89", "Mo -5.35 0.86 -0.01", "Te -3.55 0.00 1.88", "Te -3.59 -0.01 -1.93", "Mo 1.87 -5.07 0.00", "Mo 0.04 -2.28 -0.01", "Te 1.79 -3.04 1.88", "Te 1.80 -3.06 -1.87"]}, "notes_on_the_results": {"doubts": ["The highest band stopped early, with forces of up to 0.08 eV/Å, though its top had settled.", "The finer k-mesh moved r²SCAN+rVV10's barrier from 0.38 to 0.46 eV, so it probably depends on the cell's size too."]}, "run_times": ["relaxation with r²SCAN+rVV10 in our DFT code (3 atoms): 9 s on 8 vCPUs (AMD EPYC).", "starting structures, relaxed by the learned potential PET-MAD-S 1.6 (61 atoms): 36 s on 4 vCPUs (AMD EPYC).", "r²SCAN+rVV10 relaxations in our DFT code, with searches for lower electronic states, 23 runs (61 to 62 atoms): 117 to 2,068 s each on 16 vCPUs (AMD EPYC, AMD EPYC 9755, Intel Xeon).", "a search for resting places and paths, by the learned potential PET-MAD-S 1.6 (62 atoms): 1,402 s on 8 vCPUs (AMD EPYC).", "r²SCAN+rVV10 climbing elastic band in our DFT code, with a search for lower electronic states at its top, 4 runs (62 atoms): 2,423 to 8,384 s each on 16 vCPUs (AMD EPYC 9755, Intel Xeon).", "single points in our DFT code, with searches for lower electronic states, by r²SCAN+rVV10, rev-vdW-DF2, RPBE, 5 runs (1 to 62 atoms): 41 to 2,646 s each on 16 vCPUs (AMD EPYC, AMD EPYC 9755).", "HSE06+rVV10 single point in our DFT code, started from r²SCAN+rVV10's, with searches for lower electronic states, 2 runs (62 atoms): 80 to 90 s each on one H100.", "single points in our DFT code, with searches for lower electronic states, by r²SCAN+rVV10 (61 atoms): 748 s on 16 vCPUs (AMD EPYC 9755).", "HSE06+rVV10 single point in our DFT code, started from r²SCAN+rVV10's, with searches for lower electronic states, 2 runs (1 to 61 atoms): 19 to 58 s each on one H200.", "r²SCAN+rVV10 relaxation of the solid metal in our DFT code (2 atoms): 11 s on 8 vCPUs (AMD EPYC)."]}